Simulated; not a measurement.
{"formula": "Rb3Pr2AcTe6", "space_group": "C2/m", "property": "effective masses", "method": {"name": "r²SCAN+rVV10 without spin–orbit coupling or phonons, as the bare bands' conductivity masses, averaged over each edge's carriers at 300 K", "program": "Our DFT code and BoltzTraP2 26.3.1", "known_error": "We have no test with 4f electrons in the core, and in our tests against HSE06 with spin–orbit coupling, r²SCAN's mean masses were 8% off for the electrons of 12 semiconductors and 13% off for the holes of nine, which were mostly too light."}, "notes": ["A carrier's mass is the harmonic mean over directions.", "The distance to the next band is the least at one k-point, among the states within 0.1 eV of the edge.", "Spin–orbit coupling on its heavy atoms can change the masses markedly.", "Real 4f levels, which are left out, can lie within the gap, and then take the place of a band edge.", "Coordinates of k are in the reciprocal axes of the conventional cell.", "The remaining notes are on the crystal's structure and ground state.", "Pr is calculated as trivalent, with its 4f electrons held in the core, so their moment and levels are left out. Its PAW file is pslibrary's, regenerated with an added f projector that was set by agreement with VASP.", "The gap in r²SCAN+rVV10 is typically 20 to 30% too narrow, by our tests.", "With spin–orbit coupling a gap in r²SCAN+rVV10 is usually too narrow, so it needn't be nearer the real one than the gap without.", "The ground state's values with spin–orbit coupling are our DFT code's without it, plus the changes that VASP finds in r²SCAN, since our DFT code can't add it with our PAW files that hold 4f electrons in the core."], "caution": "The crystal's structure or ground state is in some doubt; see the notes after the results.", "values": {"electron_mass_mₑ": 0.51, "electron_masses_by_direction_mₑ": {"along b": 0.44, "at 4° from a": 0.46, "at 4° from the normal to the ab plane": 0.71}, "electron_density_of_states_mass_mₑ": 1.2, "effective_density_of_conduction_states_at_300_K_per_cm3": 3.4e+19, "conduction_bottom_at": "zone-boundary point k = (0, 1, 0)", "distance_to_the_next_conduction_band_eV": 0.24, "hole_mass_mₑ": 0.66, "hole_masses_by_direction_mₑ": {"along a": 0.49, "along b": 0.49, "normal to the ab plane": 2.3}, "hole_density_of_states_mass_mₑ": 1.2, "effective_density_of_valence_states_at_300_K_per_cm3": 3.4e+19, "valence_top_at": "Γ", "distance_to_the_next_valence_band_eV": 0.0}, "structure": {"cell": {"a": 8.161, "b": 14.136, "c": 8.876, "beta": 107.86}, "sites": [["Rb", "2a", 0, 0, 0], ["Rb", "4g", 0, 0.3358, 0], ["Pr", "4h", 0, 0.167, 0.5], ["Ac", "2d", 0, 0.5, 0.5], ["Te", "4i", 0.2276, 0, 0.7113], ["Te", "8j", 0.2422, 0.3287, 0.7122]], "relaxed_in": "r²SCAN+rVV10", "starting_structure": "a calculated one from the Alexandria database"}, "ground_state": {"method": "r²SCAN+rVV10", "program": "our DFT code", "energy_above_hull_meV_per_atom": 3, "magnetic_order_without_4f_moments": "none"}, "notes_on_the_results": {"notes": ["Two bands meet at the valence top, to within 5 meV.", "The remaining notes are on the crystal's structure and ground state.", "The ground state's band edges weren't searched for again with spin–orbit coupling, so its gap with that may be too wide."]}, "run_times": {"this_property": ["Our DFT code, r²SCAN+rVV10 single point with band energies, 6 runs (12 atoms, 3×3×3 k-mesh): from 22 s (bands at 38 k-points) to 79 s (bands at 258 k-points) on 16 vCPUs, summing to 6.0 min.", "BoltzTraP2, band interpolation and Boltzmann transport (12 atoms, 6 bands, 776 irreducible k-points): 23 s on 4 vCPUs (AMD EPYC).", "Together these used 98 vCPU-minutes."]}}